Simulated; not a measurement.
{"formula": "PuTe", "space_group": "Pm-3m", "property": "optical response and colour of a metal", "method": {"name": "r²SCAN+rVV10", "program": "dft", "known_error": "In our tests on 21 metals, its reflectance near 633 nm missed the measured one by 4 percentage points in the median, but by 19 to 28 in copper, TiN and AuAl₂, and in an earlier test by 38 in VN."}, "notes": ["The spectrum is that of independent particles, without local fields or spin–orbit coupling. The free electrons' damping isn't calculated, but taken as 0.1 eV. The transitions between bands are smeared by 0.1 eV, and their lifetimes, which would smooth peaks and dips, are left out.", "A reflectance is a flat surface's at normal incidence, and the colour is that of its mirror reflection in daylight. They and ε are means over polarisations. The film is free-standing and has that mean ε, and the sunlight is AM1.5G. The sphere is far smaller than the wavelength, and a value for a range is a mean over photon energy. The dip is the lowest clear local minimum from 390 to 750 nm, and its place is only rough.", "These are the figures of the magnetic order that is given, and can change much with that order. The plasma energy and colour can be far off if the moments are false. Correlation, which makes the electrons of a narrow f band heavier, is left out, so the real plasma energies are probably lower. r²SCAN+rVV10 misplaces the f levels of Pu, so the transitions from or to them are unreliable.", "The lowest plasmon is taken as the first energy at which ε₁ rises through zero with an ε₂ under 2, or under 5 if that zero is sharp. The strongest peak of energy loss can lie far higher. Over 8 eV ε₁ often grazes zero, so the plasmon can be many eV wide, and another zero could have counted. Its energy hasn't been tested against measurement.", "The remaining notes are on the crystal's structure and ground state.", "A real form can lie above another if it is made at high pressure or temperature. DFT can also misrank two forms, as r²SCAN puts rutile above anatase, and hcp Co above bcc.", "A partly filled 5f shell has several states in r²SCAN, and a calculation can end in one that is up to 0.1 eV per atom above the lowest, with another gap and another ranking of the magnetic orders. In our tests, r²SCAN's volumes for metals with moments on plutonium ran from 6% too small to 10% too large.", "The ground state's moments on plutonium are the spins alone, without the orbital moments that spin–orbit coupling brings. The real moments on plutonium, and their order, may be quite different, and in many such metals they vanish.", "DFT can miss strong correlation in the 5f bands of plutonium, so the real states at the Fermi level may be quite different.", "r²SCAN+rVV10 can give a metal moments that are too large, or that the real one lacks, and can choose the wrong order."], "values": {"unscreened_plasma_energy_of_free_electrons_eV": 2.03, "lowest_plasmon_eV": 14.98, "interband_onset_eV": null, "reflectance_percent": {"450 nm": 32, "550 nm": 31, "633 nm": 29, "650 nm": 28}, "permittivity_at_633_nm": {"ε1": 8.2, "ε2": 5.4}, "dip_in_reflectance": {"wavelength_nm": 670, "reflectance_percent": 27}, "interband_ε2": {"0.5 eV": 8.3, "0.75 eV": 16, "1 eV": 14, "1.25 eV": 13, "1.5 eV": 8.5, "2 eV": 5.7, "3 eV": 7.8, "5 eV": 14}, "colour_CIELAB": {"L*": 62, "a*": -1, "b*": -3, "C*": 3}, "sunlight_absorbed_by_an_opaque_piece_percent": 65, "daylight_through_a_10_nm_film_percent": 49, "absorption_of_a_small_sphere_in_water_um2_per_um3": {"400 to 700 nm": 9.9, "700 to 1350 nm": 7.8}, "mean_interband_ε2_from_800_to_2500_nm": 13}, "structure": {"cell": {"a": 3.807}, "sites": [["Pu", "1a", 0, 0, 0], ["Te", "1b", 0.5, 0.5, 0.5]], "relaxed_in": "r²SCAN+rVV10", "starting_structure": "a calculated one from the Materials Project"}, "ground_state": {"method": "r²SCAN+rVV10", "program": "dft", "energy_above_hull_meV_per_atom": 29, "magnetic_order": "ferromagnetic"}, "notes_on_the_results": {"notes": ["The mean ε₁ first rises through zero at 0.44 eV, but with an ε₂ of 12 that is too damped to count as a plasmon. The lowest zero that is sharp, or has little loss, is the plasmon at 14.98 eV.", "Up to 8 eV, the mean ε₂ of the transitions between bands has local peaks of 16 at 0.8 eV, 8.3 at 2.7 eV and 15 at 4.8 eV. It is already over 1 at 0.3 eV, the lowest energy that is looked at, so no onset is given. A clear window, in which it stays under 1 just above the plasmon, is looked for only where the plasmon lies under 5 eV.", "Between 0.5 and 5 eV, a small sphere of it in water absorbs with its most prominent peak at 3.48 eV, where its cross-section for each volume is 15 μm² per μm³ and ε is 7.3 + 6.6i. By 5 eV that cross-section has risen further, to 35. The sphere's plasmon needs ε₁ near −3.5 and a small ε₂.", "The remaining notes are on the crystal's structure and ground state.", "The crystal lies 29 meV per atom above another structure of this formula, a measured one (COD 1537643) in space group Fm-3m."]}, "run_times": {"this_property": ["r²SCAN+rVV10 single point with independent-particle optics (2 atoms, 6,912 k-points, 28 empty bands, k·p interpolation between the k-points, spin-polarised): 7.1 min on 4 vCPUs (AMD EPYC)."]}}